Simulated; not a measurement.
{"material": "amorphous Al₆₈Hf₃₂ oxide", "nominal_atomic_percent": {"Al": 25.56, "Hf": 12.03, "O": 62.41}, "how_its_cells_were_made": "The learned potential PET-MAD-S 1.6 cooled 6 melts of about 100 atoms (starting temperature 3800 to 4400 K) at 83 to 98 K/ps, with its pressure corrected to DFT's, to 45% of their starting temperature, and then to 300 K in a few ps. VASP, in r²SCAN+rVV10 without spin, then relaxed each glass's atoms and volume at 0 K. Springs kept the hot anions from pairing. So fast a quench leaves more disorder than a real glass has, and the composition may really crystallise or unmix.", "cell": "Number 6 of 6. One cell's values scatter about the glass's.", "atoms_in_the_cell": {"Al": 26, "Hf": 12, "O": 63}, "structure": {"method": "A learned potential's quench, last relaxed in r²SCAN+rVV10 by our DFT code.", "cubic_cell_side_angstrom": 10.478, "positions_angstrom": {"Al": [[8.23, 4.14, 3.22], [10.13, 2.41, 5.0], [3.47, 3.05, 2.16], [6.18, 0.38, 7.4], [9.13, 5.23, 0.54], [2.6, 1.76, 5.98], [5.1, 1.02, 4.15], [6.78, 3.14, 8.61], [8.19, 2.23, 0.68], [4.77, 8.33, 3.54], [2.23, 7.65, 0.92], [9.33, 0.7, 2.44], [0.06, 3.49, 2.1], [6.73, 9.37, 4.91], [5.05, 4.65, 9.95], [10.27, 8.99, 4.65], [2.97, 7.61, 8.59], [5.15, 7.21, 6.83], [5.02, 9.22, 9.75], [2.92, 5.66, 3.41], [0.16, 8.8, 9.51], [7.31, 2.57, 5.9], [9.68, 7.93, 1.82], [3.48, 10.41, 1.2], [5.86, 6.34, 2.03], [1.4, 9.72, 6.92]], "Hf": [[5.58, 4.55, 4.52], [2.04, 0.22, 3.63], [9.18, 1.05, 7.96], [9.8, 4.43, 7.75], [2.16, 4.77, 10.38], [6.83, 9.67, 1.5], [2.89, 5.07, 6.97], [1.09, 1.48, 10.31], [8.83, 8.13, 6.99], [10.42, 5.95, 4.93], [7.25, 6.77, 9.39], [3.81, 1.86, 8.65]], "O": [[3.72, 5.04, 8.83], [5.91, 10.05, 3.42], [9.22, 7.94, 8.94], [10.41, 3.97, 5.78], [4.89, 0.05, 8.49], [2.22, 6.71, 9.9], [10.13, 9.98, 6.98], [6.93, 7.35, 7.44], [3.23, 7.07, 6.92], [4.49, 6.5, 3.33], [5.21, 10.42, 0.68], [9.12, 6.01, 6.59], [10.25, 7.61, 3.45], [1.96, 5.63, 4.9], [9.94, 1.87, 1.1], [2.97, 0.75, 10.1], [7.64, 4.06, 4.91], [1.59, 8.73, 8.39], [5.78, 6.07, 0.35], [3.36, 3.07, 6.82], [8.57, 6.78, 1.05], [3.59, 0.77, 4.96], [10.36, 0.02, 3.66], [1.69, 0.3, 1.61], [8.83, 1.55, 5.83], [6.69, 8.61, 10.23], [2.25, 0.75, 7.36], [1.33, 1.9, 4.8], [5.26, 2.86, 9.63], [5.02, 5.48, 6.15], [3.46, 8.74, 0.27], [6.71, 5.13, 2.94], [3.93, 4.23, 0.89], [0.56, 8.24, 0.7], [5.85, 2.54, 4.58], [7.79, 1.92, 9.54], [3.37, 9.2, 2.87], [1.57, 9.48, 5.16], [7.61, 1.15, 1.92], [8.26, 3.87, 1.34], [0.08, 7.74, 5.93], [6.44, 4.89, 8.82], [8.83, 5.34, 9.32], [2.19, 6.2, 1.93], [8.88, 9.51, 1.78], [2.27, 2.96, 9.51], [0.23, 4.54, 0.59], [5.43, 8.18, 5.25], [8.15, 3.25, 7.43], [7.69, 10.12, 7.78], [3.78, 4.07, 3.59], [9.45, 2.54, 3.35], [9.85, 4.94, 3.14], [8.38, 8.9, 5.05], [6.05, 2.16, 7.28], [6.14, 0.3, 5.68], [10.34, 0.07, 9.53], [1.75, 3.07, 1.86], [3.97, 1.4, 2.54], [4.73, 7.89, 8.57], [1.23, 5.09, 8.04], [6.22, 7.97, 2.44], [10.38, 2.53, 8.66]]}}, "density": {"method": "The volume that VASP's r²SCAN+rVV10 gave after the learned potential's quench.", "known_error": "It was 4% from the measured density (root mean square) in 45 oxide glasses and dense films.", "g_per_cm3": 5.56}, "thermal_conductivity": {"method": "Calculated by the harmonic theory of Allen and Feldman, in r²SCAN+rVV10 without spin, by our plane-wave PAW DFT code. That relaxed the cell's atoms again at its volume, to 0.003 eV/Å, and found its force constants by perturbation theory, at 500 eV and Γ. They were interpolated to 4×4×4 wavevectors, with the long-ranged forces of the Born charges. A mode's diffusivity sums its couplings to the others by the heat flux, and we gave that sum's delta function a Gaussian's standard deviation of 1.4 meV, which is four spacings of the lower half of the modes. The modes have Bose–Einstein statistics, and the structure is frozen at every temperature. Anharmonicity, the long free paths of sound waves, any electrons' heat and a film's interfaces are left out.", "known_error": "It usually reads low, and it failed its check on films. For about 55 bulk oxide glasses at room temperature, it gave a median 0.8 of the measured value, and 0.65 to 1.1 for eight in ten. About a quarter of those were measured as diffusivities, which we multiplied by our own heat capacities. For 19 oxide and nitride films the median was 0.8 too, but that range was 0.5 to 1.6, and it predicted the changes between one laboratory's films no better than assuming none. In–Zn and In–Ga–Zn oxides read 0.45 to 0.75, and no oxide of Hf or Zr could be checked. Other temperatures are nearly unchecked, and the cold values can be much lower still, as Si₃N₄'s was at 100 K.", "at_300_k_w_per_m_k": 0.996, "along_x_y_and_z_at_300_k_w_per_m_k": [0.952, 1.02, 1.02], "by_temperature_w_per_m_k": {"100 K": 0.396, "150 K": 0.606, "200 K": 0.773, "250 K": 0.901, "300 K": 0.996, "400 K": 1.12, "500 K": 1.19, "600 K": 1.24}}, "dielectric_response": {"method": "Perturbation theory in r²SCAN+rVV10 by our DFT code, on a shifted 2×2×2 mesh, with the ions' part from the harmonic modes at Γ. One soft mode can dominate that part in a cell.", "known_error": "These weren't themselves checked against measurements. In 356 oxide cells both constants were a median 2% above those of a method in VASP, whose static constant erred by about 25% against measured oxides. That one was 1.6 to 1.8 times too high for five of nine films with much La or Zr, and only 0.4 to 0.6 of the four highest measured constants, those of Nb₂O₅, SrTa₂O₆, LaLuO₃ and a bismuth borate.", "electronic_dielectric_constant": 3.36, "static_dielectric_constant": 12.7, "mean_born_charges_e": {"Al": 2.85, "Hf": 4.66, "O": -2.06}}, "run_times": ["r²SCAN+rVV10 relaxation, perturbation theory with a field and Allen–Feldman sums in our DFT code (101 atoms): 511 s on 16 vCPUs (AMD EPYC)."]}